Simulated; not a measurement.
{"film": "amorphous InGaZnO₄ (cooled at 270 K/ps)", "defect": "one added H", "method": "Plane-wave PAW DFT in VASP 6.6.1, with the potentials In_d, Ga_d_GW, Zn, O and H, at 450 eV, in a periodic amorphous cell of about 72 metal atoms, made self-consistent at the one k-point (¼, ¼, ¼). Each run begins with a rough one in PBEsol, which in a charged cell gives a BRMIX warning, as it starts from neutral atoms. Every run is a single point at a structure that r²SCAN relaxed in our DFT code, in a cell that a learned potential had quenched. A defect's structure is a minimum from a search about one site. It needn't be the lowest there, nor its charge the stable one. The cell has one defect for about 100 O, and a uniform background cancels any charge. Its O are matched to the perfect film's by the least movement, which also names any vacant site, and a distance from the defect is from the nearest of that site and its H. r²SCAN and LAK are meta-GGAs, and HSE06 is a screened hybrid. A quadrupole coupling, as NMR sees it, is C_Q = eQV_zz/h, where V_zz is the largest principal value in size of the electric field gradient at the nucleus, with the atoms at rest and no spin. η is that tensor's asymmetry, from 0 to 1, and near 1 the sign of C_Q means little. Q is 2.85783 for ²H, −25.58 for ¹⁷O, 772 for ¹¹⁵In, 107 for ⁷¹Ga and 122 for ⁶⁷Zn, in mb (Pyykkö, Mol. Phys. 116, 1328, 2018), the last good to 8%. The cores are frozen, so their polarisation is left out. The atoms described are any H, any hydroxyl's O, the nearest metal to any H on metal and, where electrons are trapped, the nearby metal or pair of metals whose spheres gain most s electrons in r²SCAN. Beside an H, those must also match the metals that hold the electrons in our DFT code. If that leaves no O or no metal, the most changed one is added, which is that within 4 Å whose 1s level the defect moves most, up or down. In, Ga and Zn count as bonded to O within 2.65, 2.35 and 2.5 Å, and to H within 2.45, 2.2 and 2.25, and H to O within 1.3.", "film's_making": "The film is modelled by 8 cubic, periodic and stoichiometric cells of 168 atoms, with no surface and no hydrogen of their own. A learned potential cooled each from a melt, at 270 K/ps from 1,900 to 700 K, at no pressure. r²SCAN relaxed the cells to zero pressure, though a cube keeps a shear stress of about 1 GPa, and aged them: it put a vacancy (neutral, and +2) or a proton at each O, or a hydride beside each metal atom, relaxed, undid that and relaxed again, and kept any form that was over 0.04 eV lower with no O–O or metal–metal bond. A wider search can still find lower ones. A sputtered or ALD film isn't made so, and its structure may differ.", "known_errors": "Against PySCF's r²SCAN with all electrons in 11 small molecules, the gradients at In, Ga and Zn were on average 10 to 12% too small with the usual potentials, and 2 to 4% with semicore ones, which free the next s and p shells. With either they were about 4% too small at O, and 3% too large at H. In four cells of amorphous InGaZnO₄, semicore potentials raised In's by 10%, Ga's by 9% and Zn's by 4%. No value here is corrected for that. In five defects' cells with the usual potentials, a cutoff of 600 eV or four k-points moved an element's in r²SCAN by under 1% on average. No larger cell was tried, and no second code has repeated a film.", "lab_check": "Against seven measured couplings of Zn, Ga and O in crystalline oxides and hydroxides, r²SCAN's median miss was 20%, which misses our bar of 15%, LAK's 20% and HSE06's 18%. r²SCAN's were 20 to 26% too small at three Ga, 43% at the one Zn, and up to 17% too large at three O. With semicore potentials, which we tried afterwards, its median miss was 18%. We found none at In or H, or in a film.", "series": "Quadrupole couplings: added H atoms in amorphous InGaZnO₄ (cooled at 270 K/ps)", "cell": {"name": "cell 2, site 107, from a later search", "atoms_with_no_defect": "In24 Ga24 Zn24 O96", "side_Å": 13.05, "film's_density_g/cm³": 5.75}, "charge": "+1", "hydrogen_is": "a hydroxyl", "atoms_within_4_Å_of_the_defect_or_described_below,_by_their_numbers_in_this_cell,_xyz_in_Å": "H 168: 0.00 0.00 0.00; O 119: 0.45 0.07 0.87; O 95: 0.22 -0.49 -1.67; Zn 60: 2.20 -0.69 0.09; Zn 71: -0.85 0.06 2.37; O 154: -1.81 1.64 -1.04; Ga 35: 1.66 1.74 1.22; O 77: 2.39 1.26 -0.53; Ga 43: 0.69 -2.27 -1.79; In 6: -1.74 -0.16 -2.41; In 22: 1.15 1.41 -2.39; O 102: -2.54 0.60 1.65; O 74: 0.17 2.89 1.23; Ga 24: -0.89 3.10 -0.37; O 165: -0.50 -3.22 -0.75; Ga 36: -3.21 1.02 -0.05; O 90: 2.38 -2.27 -0.93; O 107: 1.75 0.76 2.88; O 78: 0.29 3.22 -1.74; O 101: -3.52 -0.43 -1.14; O 106: -1.34 -1.70 3.12; O 115: 3.61 -0.91 1.31", "nuclei": [{"nucleus": "²H of atom 168", "is": "a hydroxyl's H", "neighbours_(and_how_many_O_each_metal_has)": "nearest O at 0.984 and 1.76 Å; its O has Zn at 1.97 Å (4 O), Zn at 2.06 Å (4 O), Ga at 2.10 Å (5 O)", "C_Q_MHz": {"r²SCAN": 0.236, "LAK": 0.235, "HSE06": 0.237}, "η": {"r²SCAN": 0.05, "LAK": 0.06, "HSE06": 0.05}}, {"nucleus": "¹⁷O of atom 119", "is": "a hydroxyl's O", "neighbours_(and_how_many_O_each_metal_has)": "Zn at 1.97 Å (4 O), Zn at 2.06 Å (4 O), Ga at 2.10 Å (5 O); H at 0.984 Å", "from_the_defect_Å": 0.98, "in_the_perfect_film": "Zn at 1.84 Å (3 O), Ga at 1.89 Å (5 O), Zn at 1.92 Å (4 O)", "moved_from_there_Å": 0.19, "in_the_perfect_film_in_r²SCAN": {"C_Q_MHz": 4.93, "η": 0.69}, "C_Q_MHz": {"r²SCAN": -4.3, "LAK": -4.53, "HSE06": -4.38}, "η": {"r²SCAN": 0.9, "LAK": 0.77, "HSE06": 0.92}}, {"nucleus": "⁷¹Ga of atom 35", "is": "the most changed metal within 4 Å", "neighbours": "O at 1.88, 1.88, 1.94, 1.96 and 2.10 Å; nearest metal Zn at 2.73 Å", "from_the_defect_Å": 2.7, "in_the_perfect_film": "O at 1.89, 1.89, 1.92, 1.97 and 2.06 Å; nearest metal Zn at 2.70 Å", "moved_from_there_Å": 0.08, "in_the_perfect_film_in_r²SCAN": {"C_Q_MHz": -20.8, "η": 0.46}, "C_Q_MHz": {"r²SCAN": -6.5, "LAK": -6.3, "HSE06": -6.6}, "η": {"r²SCAN": 0.23, "LAK": 0.24, "HSE06": 0.25}}], "other_atoms_within_4_Å": {"columns": "the atom (and its neighbours), its distance from the defect in Å, C_Q in MHz in the perfect film in r²SCAN, the same here in r²SCAN, LAK and HSE06, and η here in r²SCAN", "rows": ["O 95 (In2Ga) 1.76 5.56 4.10 3.87 4.28 0.65", "Zn 60 (4 O) 2.30 23.2 26.3 26.7 26.9 0.21", "Zn 71 (4 O, was 3 O) 2.52 47.6 17.6 17.8 17.9 0.15", "O 154 (InGa2) 2.65 4.62 4.40 4.02 4.64 0.55", "O 77 (InGaZn2) 2.75 2.81 -3.13 -3.05 -3.24 0.59", "Ga 43 (4 O) 2.97 15.0 14.3 14.3 14.6 0.54", "In 6 (6 O) 2.98 -192 -175 -174 -183 0.32", "In 22 (6 O) 3.01 -144 -195 -193 -206 0.25", "O 102 (InGaZn) 3.08 4.28 4.34 3.97 4.57 0.30", "O 74 (Ga3) 3.14 5.74 5.92 5.52 6.15 0.35", "Ga 24 (4 O) 3.25 -21.2 -23.1 -23.1 -24.2 0.70", "O 165 (Ga2Zn) 3.34 4.74 4.94 4.51 5.16 0.34", "Ga 36 (4 O) 3.37 -17.5 -17.2 -17.2 -18.0 0.80", "O 90 (InGaZn2) 3.42 3.57 3.63 3.35 3.80 0.58", "O 107 (InGa2) 3.46 5.60 4.98 4.68 5.17 0.25", "O 78 (InGaZn) 3.67 5.30 5.31 4.93 5.50 0.35", "O 101 (InGaZn, was InGaZn2) 3.72 2.94 3.36 3.08 3.56 0.46", "O 106 (Ga2Zn) 3.80 5.36 5.95 5.49 6.14 0.37", "O 115 (GaZn2) 3.95 3.52 3.87 3.65 4.01 0.66"]}, "run_times": ["r²SCAN ground state, with core levels and field gradients, in VASP, 2 runs (168 to 169 atoms): 667 to 799 s each on 16 vCPUs (AMD EPYC).", "LAK ground state, with core levels and field gradients, in VASP (169 atoms): 727 s on 16 vCPUs (Intel Xeon).", "HSE06 ground state, with core levels and field gradients, in VASP (169 atoms): 3,960 s on 16 vCPUs (AMD EPYC)."]}